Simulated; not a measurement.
{"series": "Exchange of hydroxide, oxide or water for L, with a charge of 0, to give Hf(IV) with 2 × L, at a net charge of 0", "what_changes": "the ligand L", "about": "These values are gathered from the members' own records, and the series may have further members that aren't given here. A pair of members is compared in the methods that have both. The methods disagree on it if two put it in opposite orders, each by more than any stated margin, and it's otherwise too close to tell if one is within that margin. Signs are counted likewise. A percentage is null where the mean size is within the margin. Agreement between methods doesn't show that they're right.", "quantities": [{"quantity": "log₁₀ K of exchange, with 12 outer waters", "methods_and_checks": ["Single points in def2-TZVPD and SMD water, with any CCSD(T) in a local approximation (DLPNO) and near its basis limit, on B3LYP-D4's structures and vibrations of the lowest forms that a learned potential proposed, at 25 °C. Any CCSD(T) has ωB97M-V's outer waters. All methods share their arrangements, which scatter by about 6 kJ/mol a solute, so small differences between members may be chance. We found too few measured constants of this sort to check it. As a rough guide, this is the check of our binding constants. Against 553 binding constants that were measured, or follow from measured constants, ωB97M-V's values with 12 outer waters were 2.5 powers of ten off on average (50% of their mean size), with a mean error of +1.8."], "members": [{"member": "acetate, as C₂H₄O₂", "note": "[Hf(C₂H₃O₂)(OH)₃(H₂O)₃] + C₂H₄O₂ ⇌ [Hf(C₂H₃O₂)₂(OH)₂(H₂O)₂] + 2 H₂O.", "ωB97M-V": 3.5, "PBE0-D3(BJ)": 3.9, "r²SCAN-D4": 2.6}, {"member": "acetylacetonate, as C₅H₈O₂", "note": "[Hf(C₅H₇O₂)(OH)₃(H₂O)] + C₅H₈O₂ ⇌ [Hf(C₅H₇O₂)₂(OH)₂(H₂O)] + H₂O.", "ωB97M-V": 6.0, "PBE0-D3(BJ)": 5.4, "r²SCAN-D4": 7.5}, {"member": "catecholate, as C₆H₆O₂", "note": "[Hf(C₆H₄O₂)(OH)₂(H₂O)₂] + C₆H₆O₂ ⇌ [Hf(C₆H₄O₂)₂(H₂O)₃] + H₂O.", "ωB97M-V": 6.9, "PBE0-D3(BJ)": 6.2, "r²SCAN-D4": 6.7}, {"member": "fluoride, as HF", "note": "[HfF(OH)₃(H₂O)₃] + HF ⇌ [HfF₂(OH)₂(H₂O)₂] + 2 H₂O.", "ωB97M-V": 6.7, "PBE0-D3(BJ)": 8.2, "r²SCAN-D4": 5.1}, {"member": "glycinate, as C₂H₅NO₂", "note": "[Hf(C₂H₅NO₂)(OH)₄(H₂O)] + C₂H₅NO₂ ⇌ [Hf(C₂H₄NO₂)₂(OH)₂(H₂O)] + 2 H₂O.", "ωB97M-V": 4.8, "PBE0-D3(BJ)": 3.4, "r²SCAN-D4": 1.7, "CCSD(T)": 5.1}, {"member": "malonate, as C₃H₄O₄", "note": "[Hf(C₃H₂O₄)(OH)₂(H₂O)₄] + C₃H₄O₄ ⇌ [Hf(C₃H₂O₄)₂(H₂O)₃] + 3 H₂O.", "ωB97M-V": 9.9, "PBE0-D3(BJ)": 13.2, "r²SCAN-D4": 9.7}, {"member": "oxalate, as C₂H₂O₄", "note": "[Hf(C₂O₄)(OH)₂(H₂O)₃] + C₂H₂O₄ ⇌ [Hf(C₂O₄)₂(H₂O)₄] + H₂O.", "ωB97M-V": 12.7, "PBE0-D3(BJ)": 11.0, "r²SCAN-D4": 10.8}, {"member": "peroxide, as H₂O₂", "note": "[Hf(HO₂)(OH)₃(H₂O)₂] + H₂O₂ ⇌ [Hf(HO₂)₂(OH)₂(H₂O)₂] + H₂O.", "ωB97M-V": -0.1, "PBE0-D3(BJ)": 0.3, "r²SCAN-D4": 0.1, "CCSD(T)": 0.0}, {"member": "phosphate, as H₃PO₄", "note": "[Hf(HPO₄)(OH)₂(H₂O)₃] + H₃PO₄ ⇌ [Hf(HPO₄)(H₂PO₄)(OH)(H₂O)₃] + H₂O.", "ωB97M-V": 5.9, "PBE0-D3(BJ)": 4.5, "r²SCAN-D4": 3.0}, {"member": "silicate, as H₄SiO₄", "note": "[Hf(H₃SiO₄)(OH)₃(H₂O)₂] + H₄SiO₄ ⇌ [Hf(H₃SiO₄)₂(OH)₂(H₂O)₂] + H₂O.", "ωB97M-V": 4.7, "PBE0-D3(BJ)": 4.9, "r²SCAN-D4": 3.3}], "agreement": {"margin": 0.5, "all methods": {"on_each_member's_sign": {"agree": 9, "disagree": 0, "too_close_to_tell": 1}, "on_each_pair's_order": {"agree": 35, "disagree": 5, "too_close_to_tell": 5}}, "PBE0-D3(BJ) against ωB97M-V": {"on_each_member's_sign": {"agree": 9, "disagree": 0, "too_close_to_tell": 1}, "on_each_pair's_order": {"agree": 38, "disagree": 1, "too_close_to_tell": 6}, "mean_difference": 0.0, "mean_absolute_difference_as_percent_of_the_mean_size": 19.0, "mean_absolute_difference_in_changes_between_members_as_percent_of_their_mean_size": 44.3}, "r²SCAN-D4 against ωB97M-V": {"on_each_member's_sign": {"agree": 9, "disagree": 0, "too_close_to_tell": 1}, "on_each_pair's_order": {"agree": 37, "disagree": 3, "too_close_to_tell": 5}, "mean_difference": -1.05, "mean_absolute_difference_as_percent_of_the_mean_size": 22.7, "mean_absolute_difference_in_changes_between_members_as_percent_of_their_mean_size": 43.2}, "CCSD(T) against ωB97M-V": {"on_each_member's_sign": {"agree": 1, "disagree": 0, "too_close_to_tell": 1}, "on_each_pair's_order": {"agree": 1, "disagree": 0}, "mean_difference": 0.2, "mean_absolute_difference_as_percent_of_the_mean_size": 8.2, "mean_absolute_difference_in_changes_between_members_as_percent_of_their_mean_size": 4.1}}}, {"quantity": "log₁₀ K of exchange, with no outer waters", "methods_and_checks": ["Single points in def2-TZVPD and SMD water, with any CCSD(T) in a local approximation (DLPNO) and near its basis limit, on B3LYP-D4's structures and vibrations of the lowest forms that a learned potential proposed, at 25 °C. Each species' form was chosen by ωB97M-V, allowing for outer waters, and so needn't be its lowest without them, or in another method. We found too few measured constants of this sort to check it. As a rough guide, this is the check of our binding constants. Against 553 binding constants that were measured, or follow from measured constants, ωB97M-V's values with no outer waters were 9.3 powers of ten off on average (185% of their mean size), with a mean error of +9.3."], "members": [{"member": "acetate, as C₂H₄O₂", "note": "[Hf(C₂H₃O₂)(OH)₃(H₂O)₂] + C₂H₄O₂ ⇌ [Hf(C₂H₃O₂)₂(OH)₂(H₂O)₂] + H₂O.", "ωB97M-V": 2.7, "PBE0-D3(BJ)": 1.7, "r²SCAN-D4": 2.6, "LC-ωPBE-D3(BJ)": 2.3, "CCSD(T)": 2.5}, {"member": "acetylacetonate, as C₅H₈O₂", "note": "[Hf(C₅H₇O₂)(OH)₃(H₂O)] + C₅H₈O₂ ⇌ [Hf(C₅H₇O₂)₂(OH)₂(H₂O)] + H₂O.", "ωB97M-V": 3.0, "PBE0-D3(BJ)": 3.4, "r²SCAN-D4": 5.2, "LC-ωPBE-D3(BJ)": 1.0}, {"member": "catecholate, as C₆H₆O₂", "note": "[Hf(C₆H₄O₂)(OH)₂(H₂O)₂] + C₆H₆O₂ ⇌ [Hf(C₆H₄O₂)₂(H₂O)₃] + H₂O.", "ωB97M-V": 2.7, "PBE0-D3(BJ)": 2.0, "r²SCAN-D4": 3.1, "LC-ωPBE-D3(BJ)": 2.1}, {"member": "fluoride, as HF", "note": "[HfF(OH)₃(H₂O)₂] + HF ⇌ [HfF₂(OH)₂(H₂O)₂] + H₂O.", "ωB97M-V": 11.2, "PBE0-D3(BJ)": 11.0, "r²SCAN-D4": 11.5, "LC-ωPBE-D3(BJ)": 11.6, "CCSD(T)": 11.1}, {"member": "glycinate, as C₂H₅NO₂", "note": "[Hf(C₂H₅NO₂)(OH)₄(H₂O)] + C₂H₅NO₂ ⇌ [Hf(C₂H₄NO₂)₂(OH)₂(H₂O)] + 2 H₂O.", "ωB97M-V": 7.1, "PBE0-D3(BJ)": 6.0, "r²SCAN-D4": 4.4, "LC-ωPBE-D3(BJ)": 7.3, "CCSD(T)": 7.4}, {"member": "malonate, as C₃H₄O₄", "note": "[Hf(C₃H₂O₄)(OH)₂(H₂O)₃] + C₃H₄O₄ ⇌ [Hf(C₃H₂O₄)₂(H₂O)₃] + 2 H₂O.", "ωB97M-V": 7.1, "PBE0-D3(BJ)": 7.6, "r²SCAN-D4": 6.6, "LC-ωPBE-D3(BJ)": 8.1}, {"member": "oxalate, as C₂H₂O₄", "note": "[Hf(C₂O₄)(OH)₂(H₂O)₃] + C₂H₂O₄ ⇌ [Hf(C₂O₄)₂(H₂O)₄] + H₂O.", "ωB97M-V": 11.2, "PBE0-D3(BJ)": 10.2, "r²SCAN-D4": 10.5, "LC-ωPBE-D3(BJ)": 11.1}, {"member": "peroxide, as H₂O₂", "note": "[Hf(HO₂)(OH)₃(H₂O)₂] + H₂O₂ ⇌ [Hf(HO₂)₂(OH)₂(H₂O)₂] + H₂O.", "ωB97M-V": -1.0, "PBE0-D3(BJ)": -0.5, "r²SCAN-D4": 0.1, "LC-ωPBE-D3(BJ)": -1.0, "CCSD(T)": -0.9}, {"member": "phosphate, as H₃PO₄", "note": "[Hf(HPO₄)(OH)₂(H₂O)₃] + H₃PO₄ ⇌ [Hf(HPO₄)(H₂PO₄)(OH)(H₂O)₃] + H₂O.", "ωB97M-V": 10.0, "PBE0-D3(BJ)": 10.5, "r²SCAN-D4": 9.8, "LC-ωPBE-D3(BJ)": 10.9}, {"member": "silicate, as H₄SiO₄", "note": "[Hf(H₃SiO₄)(OH)₃(H₂O)₂] + H₄SiO₄ ⇌ [Hf(H₃SiO₄)₂(OH)₂(H₂O)₂] + H₂O.", "ωB97M-V": 4.7, "PBE0-D3(BJ)": 4.9, "r²SCAN-D4": 4.6, "LC-ωPBE-D3(BJ)": 5.3}], "agreement": {"margin": 0.5, "all methods": {"on_each_member's_sign": {"agree": 9, "disagree": 0, "too_close_to_tell": 1}, "on_each_pair's_order": {"agree": 35, "disagree": 4, "too_close_to_tell": 6}}, "PBE0-D3(BJ) against ωB97M-V": {"on_each_member's_sign": {"agree": 9, "disagree": 0, "too_close_to_tell": 1}, "on_each_pair's_order": {"agree": 38, "disagree": 0, "too_close_to_tell": 7}, "mean_difference": -0.19, "mean_absolute_difference_as_percent_of_the_mean_size": 10.0, "mean_absolute_difference_in_changes_between_members_as_percent_of_their_mean_size": 16.4}, "r²SCAN-D4 against ωB97M-V": {"on_each_member's_sign": {"agree": 9, "disagree": 0, "too_close_to_tell": 1}, "on_each_pair's_order": {"agree": 37, "disagree": 2, "too_close_to_tell": 6}, "mean_difference": -0.03, "mean_absolute_difference_as_percent_of_the_mean_size": 13.7, "mean_absolute_difference_in_changes_between_members_as_percent_of_their_mean_size": 28.4}, "LC-ωPBE-D3(BJ) against ωB97M-V": {"on_each_member's_sign": {"agree": 10, "disagree": 0}, "on_each_pair's_order": {"agree": 39, "disagree": 0, "too_close_to_tell": 6}, "mean_difference": 0.0, "mean_absolute_difference_as_percent_of_the_mean_size": 10.2, "mean_absolute_difference_in_changes_between_members_as_percent_of_their_mean_size": 20.0}, "CCSD(T) against ωB97M-V": {"on_each_member's_sign": {"agree": 4, "disagree": 0}, "on_each_pair's_order": {"agree": 6, "disagree": 0}, "mean_difference": 0.025, "mean_absolute_difference_as_percent_of_the_mean_size": 3.2, "mean_absolute_difference_in_changes_between_members_as_percent_of_their_mean_size": 4.1}}}, {"quantity": "the product's shortest bond from the centre to that ligand, in Å", "methods_and_checks": ["B3LYP-D4 in C-PCM water, with no outer waters. Each species' form was chosen by ωB97M-V, allowing for outer waters, and so needn't be its lowest without them, or in another method."], "members": [{"member": "acetate, as C₂H₄O₂", "note": "In [Hf(C₂H₃O₂)₂(OH)₂(H₂O)₂].", "B3LYP-D4": 2.185}, {"member": "acetylacetonate, as C₅H₈O₂", "note": "In [Hf(C₅H₇O₂)₂(OH)₂(H₂O)].", "B3LYP-D4": 2.153}, {"member": "catecholate, as C₆H₆O₂", "note": "In [Hf(C₆H₄O₂)₂(H₂O)₃].", "B3LYP-D4": 2.058}, {"member": "fluoride, as HF", "note": "In [HfF₂(OH)₂(H₂O)₂].", "B3LYP-D4": 2.009}, {"member": "glycinate, as C₂H₅NO₂", "note": "In [Hf(C₂H₄NO₂)₂(OH)₂(H₂O)].", "B3LYP-D4": 2.164}, {"member": "malonate, as C₃H₄O₄", "note": "In [Hf(C₃H₂O₄)₂(H₂O)₃].", "B3LYP-D4": 2.064}, {"member": "oxalate, as C₂H₂O₄", "note": "In [Hf(C₂O₄)₂(H₂O)₄].", "B3LYP-D4": 2.14}, {"member": "peroxide, as H₂O₂", "note": "In [Hf(HO₂)₂(OH)₂(H₂O)₂].", "B3LYP-D4": 2.097}, {"member": "phosphate, as H₃PO₄", "note": "In [Hf(HPO₄)(H₂PO₄)(OH)(H₂O)₃].", "B3LYP-D4": 2.131}, {"member": "silicate, as H₄SiO₄", "note": "In [Hf(H₃SiO₄)₂(OH)₂(H₂O)₂].", "B3LYP-D4": 2.033}]}]}